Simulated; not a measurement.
{"formula": "ZnSeO3", "space_group": "Pbca", "property": "relaxed structure and formation energy", "method": {"name": "r²SCAN", "program": "dft", "known_error": "On oxides and halides in our tests, it missed measured formation enthalpies by 0.07 eV per atom and volumes by 1% on average. Its competing phases and elements may have used any of our builds. Put on one zero, their energies agreed within 0.13 meV per atom in nine of ten, but about one magnetic run in fifty ended in another state."}, "notes": ["A learned potential took the relaxation's first steps, and DFT finished it. No distortion of lower symmetry was looked for, except any that an order of spins or orbitals brings, so the crystal may be unstable against one.", "The hull is built from a list of measured and predicted phases of these elements, in the same method. Most of those were relaxed by a learned potential and then loosely by DFT, which in a few left the potential's cell as it was.", "A label such as O1 counts that element's sites, in the structure's order.", "The formation energy is relative to hcp Zn, trigonal Se and O₂ molecules.", "The gap in r²SCAN is typically 20 to 30% too narrow, by our tests."], "values": {"formation_energy_eV_per_atom": -1.193, "energy_above_hull_meV_per_atom": 0, "cohesive_energy_eV_per_atom": 3.7, "band_gap_eV": 4.68, "gap_is_direct": false, "least_direct_gap_eV": 4.7, "density_g_per_cm3": 4.73, "volume_Å3_per_atom": 13.51, "magnetic_order": "none", "dimensions_of_bonding": 3, "is_polar": false, "nearest_neighbours_Å": {"Se–O": 1.69, "Zn–O": 1.97}, "neighbours": {"Zn": "5 O at 1.97 to 2.18 Å", "Se": "3 O (1 at 1.69, 1 at 1.72 and 1 at 1.74 Å) [SeO₃ trigonal pyramid]", "O1": "1 Se at 1.74 Å and 2 Zn at 1.97 and 2.18 Å", "O2": "1 Se at 1.72 Å and 2 Zn at 2.01 and 2.11 Å", "O3": "1 Se at 1.69 Å and 1 Zn at 1.98 Å (Se–O–Zn 120°)"}, "shortest_distances_of_other_pairs_Å": {"Zn–Zn": 3.24}, "lowest_mixture_of_other_formulas": [{"formula": "Zn2Se3O8", "space_group": "C2/c", "share_of_atoms": 0.867, "formation_energy_eV_per_atom": -1.068, "structure_is_by_analogy": true}, {"formula": "ZnO", "space_group": "P6_3mc", "share_of_atoms": 0.133, "formation_energy_eV_per_atom": -1.636, "structure_is_from": "the Materials Project"}], "energy_above_that_mixture_meV_per_atom": -49}, "measured": ["Measured at an unlisted temperature: a = 6.225 Å, b = 11.976 Å and c = 7.188 Å (Bensch and Günter, Zeitschrift für Kristallographie 174, 291, 1986; COD 9017370). The relaxed volume is 0.8% larger. In the measured cell, the relaxed fractional coordinates put every atom within 0.03 Å of its measured place.", "Measured on ZnSeO3 (orthorhombic): density 4.75 g/cm³ (calculated from X-ray cell).", "Measured on ZnSeO3 (β): density 4.71 g/cm³.", "Measured on ZnSeO3 (α): formation enthalpy -636.8 kJ/mol, or -1.32 eV/atom (298 K, approximate, derived from dissolution enthalpy, acid solution calorimetry).", "Measured on ZnSeO3 (β): formation enthalpy -652.7 kJ/mol (298 K, approximate, derived from dissolution enthalpy, acid solution calorimetry).", "Measured on ZnSeO3 (phase not stated): formation enthalpy -155.9 kcal/mol (298 K).", "Measured: volume 13.40 Å³/atom (diffraction)."], "structure": {"cell": {"a": 6.222, "b": 11.983, "c": 7.246}, "sites": [["Zn", "8c", 0.1344, 0.0953, 0.1083], ["Se", "8c", 0.1098, 0.1425, 0.5439], ["O", "8c", 0.0185, 0.5933, 0.153], ["O", "8c", 0.1585, 0.5654, 0.5292], ["O", "8c", 0.1996, 0.233, 0.9666]], "relaxed_in": "r²SCAN", "before_relaxation": {"source": "a measured one from the Crystallography Open Database", "space_group": "Pbca", "cell": {"a": 6.225, "b": 11.976, "c": 7.188}, "sites": [["Zn", "8c", 0.1352, 0.0957, 0.1074], ["Se", "8c", 0.1118, 0.1425, 0.5445], ["O", "8c", 0.0154, 0.5932, 0.1518], ["O", "8c", 0.1602, 0.5655, 0.5311], ["O", "8c", 0.202, 0.234, 0.9657]]}}, "notes_on_the_results": {"notes": ["Through its 5 O, Zn shares an edge with 1 Zn, and corners with 2 Zn (Zn–O–Zn 127°) and 5 Se. Through its 3 O, Se shares corners with 5 Zn.", "Only estimates put some other structures of this formula higher, so one may still be lower. They rest partly on a stored DFT result in the DFT code's r²SCAN+rVV10, shifted by a fit to the scale of the DFT code's r²SCAN, and partly on a structure that a learned potential relaxed, and DFT didn't. The nearest are in space groups Pnma and P2_1/c, and are estimated to lie about 35 and 50 meV per atom higher.", "The relaxed crystal is itself among the listed phases, one from the Materials Project, and the Materials Project or the COD lists a sample in its space group.", "No moments survive from a start with parallel spins.", "The band gap is indirect, from a point near k = (0.17, 0, 0.33) to a point near k = (0, 0, 0.24). At their nearest, the two edges' k-points lie 0.19 Å⁻¹ apart. The least direct gap lies at a point near k = (0, 0, 0.26). Here k is in the reciprocal axes of the conventional cell."]}, "run_times": {"relaxation_and_ground_state": ["The learned potential PET-MAD, first guess at the structure, which DFT may not use (40 atoms): 11 s on 4 vCPUs (Intel Xeon).", "r²SCAN single point, 2 runs (40 atoms): 15 s (90 k-points) and 16 s (18 k-points, spin-polarised) on 16 vCPUs (AMD EPYC).", "r²SCAN relaxation (40 atoms, 18 k-points, 6 steps): 17 s on 16 vCPUs (AMD EPYC).", "r²SCAN single point with band energies, 3 runs (40 atoms, 18 k-points): from 15 s (bands at 16 k-points) to 21 s (bands at 32 k-points) on 16 vCPUs, summing to 56 s.", "Together these used 28 vCPU-minutes."]}}